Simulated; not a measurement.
{"formula": "CaGaF5", "space_group": "C2/c", "property": "electric field gradients and quadrupole couplings", "method": {"name": "r²SCAN", "program": "dft", "known_error": "In our tests on 74 crystals, 83 quadrupole couplings of various elements lay typically 10% from the measured ones, and within 25% four times in five, though small ones can be far off."}, "notes": ["The gradients are for atoms at rest. Vzz is the tensor's principal value of largest size. A coupling is the size of eQVzz/h, for the isotope's tabulated quadrupole moment Q (Stone, IAEA, INDC(NDS)-0833, 2021). A site's number counts its element's sites in the structure's order.", "The remaining notes are on the crystal's structure and ground state.", "The gap of a halide in r²SCAN is typically 25 to 35% too narrow, by our tests."], "caution": "Some of these results are doubtful; see the notes after them.", "values": {"sites": {"Ca": {"Vzz_1e21_V_per_m2": -2.12, "asymmetry": 0.57, "isotope": "43Ca", "quadrupole_coupling_size_MHz": 2.09, "highest_NQR_line_MHz": 0.433}, "Ga": {"Vzz_1e21_V_per_m2": 7.04, "asymmetry": 0.87, "Vzz_axis": "along c", "isotope": "69Ga", "quadrupole_coupling_size_MHz": 29.1, "highest_NQR_line_MHz": 16.3}, "F1": {"Vzz_1e21_V_per_m2": 11.1, "asymmetry": 0.54}, "F2": {"Vzz_1e21_V_per_m2": 8.42, "asymmetry": 0.57}, "F3": {"Vzz_1e21_V_per_m2": 11.1, "asymmetry": 0.05}}}, "structure": {"cell": {"a": 8.915, "b": 6.408, "c": 7.56, "beta": 115.21}, "sites": [["Ca", "4e", 0, 0.4552, 0.25], ["Ga", "4a", 0, 0, 0], ["F", "4e", 0, 0.0739, 0.25], ["F", "8f", 0.0126, 0.2924, 0.9714], ["F", "8f", 0.2271, 0.0206, 0.6173]], "relaxed_in": "r²SCAN", "starting_structure": "a calculated one from the Open Quantum Materials Database"}, "ground_state": {"method": "r²SCAN", "program": "dft", "energy_above_hull_meV_per_atom": 0, "magnetic_order": "none"}, "notes_on_the_results": {"notes": ["By Löwdin's projections, Ga's p orbital along the axis of Vzz holds 0.35 electrons, and the two across it 0.37 each on average. These counts move charge from anions to cations, so they compare only between sites with like neighbours, and to about 0.03 electron. In our tests an imbalance of under 0.2 electron followed the gradient poorly.", "Where the asymmetry is near 1, Vzz's sign and axis say little.", "The remaining notes are on the crystal's structure and ground state.", "The crystal's relaxation moved far from the starting structure."]}, "run_times": {"this_property": ["r²SCAN single point with electric field gradients (14 atoms, 245 k-points): 7 s on 16 vCPUs (AMD EPYC).", "r²SCAN single point (14 atoms, 245 k-points): 8 s on 16 vCPUs (AMD EPYC).", "Together these used 4.0 vCPU-minutes."]}}